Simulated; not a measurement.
{"material": "amorphous SiO₂/largely crystalline HfO₂ with an oxide layer of 50% Mg and 50% Rb", "family": "dipole layers between amorphous silica and largely crystalline hafnia", "design": {"dopant": "Rb", "codopant": "Mg", "share": 50}, "added_cations_1e14_per_cm2": {"Mg": 3.63, "Rb": 3.63}, "method": "Learned potentials made this structure. NEP89 quenched the two films, and PET-MAD relaxed them, and then, with every mass set to 25 u, melted the middle of the stack at 5000 K, held it at 3200 K for 4.5 ps, cooled it to 1400 K in 9 ps and then to 100 K, and relaxed it. r²SCAN at 500 eV (PAW, Γ point, dipole correction) then relaxed it for up to 12 steps, towards 0.12 eV/Å. Atoms tagged 0 stayed where the potentials put them, and those tagged 2 moved as one body. The undoped stacks' and crystalline oxides' values were calculated beforehand in the DFT code, with the same PAW files. A threshold shift is the vacuum step of a blank, which is the same stack with a layer of HfO₂, less this stack's.", "check_against_measurements": "This method missed its check: for six elements, differences between mean shifts were 0.32 V off, where 0.25 was allowed and predicting no change gives 0.44. That supports a large change's direction, and not its size. The other quantities are unchecked. No measured shift was compared for Rb.", "limits": "There is no silicon channel, gate metal or fixed charge, and the layer was put at the interface by hand. The potentials have no explicit long-range electrostatics. PET-MAD's energies favour large dipoles more than r²SCAN's do, so it probably exaggerates differences between layers. The slab's free faces can set its gap. The melt's height is fixed by an assumed volume for each oxide, which the added thickness mostly repeats.", "note": "This is one small glass. Its step scatters from glass to glass by 0.6 to 1.2 V, depending on the layer, so only the mean of many is a prediction. A state's shares are as the DFT code divides it among the atoms, and another division would give other shares.", "zero_of_the_shifts": "The blank only adds HfO₂ to HfO₂, which should shift nothing, yet its vacuum step lies 0.26 ± 0.05 V from that of the stack with no layer, for an unknown cause. So the zero of these shifts is unsure by about that much, and those from the blank were mostly more negative than the measured ones.", "threshold_shift_of_all_cells_V": {"mean": -1.329, "standard_error": 0.092, "cells": 126, "mean_from_the_stack_with_no_layer": -1.071}, "r2SCAN": {"vacuum_step_hafnia_less_silica_eV": -2.018, "slab_gap_eV": 3.957, "highest_filled_state_shares": {"O": 0.95, "Si": 0.04, "Hf": 0.0, "Rb": 0.01, "Mg": 0.01}, "lowest_empty_state_shares": {"O": 0.4, "Si": 0.0, "Hf": 0.6, "Rb": 0.0, "Mg": 0.0}, "threshold_shift_V": 0.399, "largest_force_left_eV_per_angstrom": 0.037, "dopants": {"Mg": {"effective_coordination_number": 4.04, "oxygen_bond_angstrom": 2.011, "share_of_its_oxygens_on_Si": 0.44, "share_of_its_oxygens_on_Hf": 0.69}, "Rb": {"effective_coordination_number": 7.53, "oxygen_bond_angstrom": 3.041, "share_of_its_oxygens_on_Si": 0.81, "share_of_its_oxygens_on_Hf": 0.46}}, "Si_O_Si_bridges": 42, "oxygens_on_one_Si": 13, "O_O_bonds": 0}, "structure_from_the_learned_potentials": {"cell_angstrom": [10.5, 10.5, 29.0], "elements": "O O O O O O Si Si O Si Si O Si Si O O O Si O O O O O Si O Si O O O O O O Si O O Si Si Si O Si O O O O Si O O O Si O O Si Si Si O Si O O O Si O Si O O O Si O O O Si O O O Hf O Hf O O Hf O O O O O Hf Hf O O O O O O Hf O Hf O O O O Hf O O O O O O Hf Hf Hf Hf O O Hf O O O Hf Hf O O O Hf O O O Hf Hf Hf O Hf O O O Hf Hf O O Hf O O O O O Hf O Rb O Mg Mg O Mg O O Rb Rb Mg O Rb", "tags": "01001011010111000000111110000110010111011001010100001110001000111111111121122112221212221211211211112221111212112222212221212222212112111211211111111111111111", "positions_angstrom": [[6.141, 8.973, 7.462], [8.274, 3.568, 10.869], [9.391, 1.949, 9.222], [10.166, 5.298, 6.416], [0.826, 7.731, 10.03], [6.963, 2.756, 8.575], [8.369, 3.201, 9.321], [3.008, 8.726, 12.718], [1.742, 6.793, 5.644], [5.728, 8.273, 11.583], [8.683, 5.002, 7.022], [8.706, 0.452, 11.286], [7.146, 4.09, 11.908], [4.818, 1.261, 16.894], [5.403, 3.307, 6.617], [3.148, 7.397, 7.821], [1.824, 9.548, 8.146], [3.17, 6.574, 6.416], [3.683, 3.306, 8.595], [4.172, 9.455, 9.212], [7.126, 7.903, 12.29], [6.703, 2.839, 12.772], [9.669, 7.135, 12.103], [3.482, 2.375, 9.899], [5.593, 7.272, 10.308], [0.199, 6.823, 6.167], [8.494, 9.266, 6.738], [4.538, 7.1, 5.688], [6.724, 8.22, 5.167], [4.794, 1.602, 10.617], [2.75, 0.964, 9.725], [7.877, 6.436, 6.801], [0.592, 8.653, 8.732], [1.062, 5.452, 11.313], [10.077, 9.801, 9.216], [9.002, 0.404, 9.736], [0.653, 7.021, 11.463], [7.253, 0.558, 15.286], [7.638, 0.006, 8.977], [8.264, 6.908, 12.923], [4.577, 2.433, 18.0], [3.407, 5.007, 6.668], [8.854, 4.558, 8.596], [2.681, 4.603, 13.158], [5.357, 8.448, 6.106], [7.768, 5.346, 12.764], [4.016, 9.436, 6.448], [5.589, 9.858, 11.213], [8.147, 7.855, 5.956], [7.968, 3.675, 6.337], [6.979, 1.038, 6.629], [7.304, 10.127, 7.45], [4.084, 0.023, 10.456], [5.115, 5.749, 10.089], [0.588, 0.74, 15.087], [4.506, 4.257, 7.584], [0.11, 7.644, 7.569], [5.345, 5.358, 8.497], [6.077, 1.568, 15.952], [3.329, 9.028, 7.896], [9.567, 7.525, 5.188], [6.842, 2.643, 6.965], [5.936, 4.707, 11.001], [0.023, 2.996, 13.923], [4.46, 7.958, 12.62], [10.148, 2.054, 15.206], [2.64, 3.253, 10.989], [2.723, 9.25, 14.221], [3.589, 5.644, 10.666], [2.528, 4.785, 11.556], [1.772, 7.739, 12.401], [3.098, 10.015, 11.731], [10.415, 3.6, 23.831], [1.874, 9.98, 15.853], [0.153, 10.305, 20.215], [10.414, 10.29, 22.306], [5.164, 9.172, 22.018], [6.885, 2.451, 19.472], [5.207, 6.556, 19.589], [5.163, 6.45, 21.819], [5.164, 3.92, 22.009], [6.912, 3.601, 23.828], [2.09, 2.985, 18.816], [8.664, 9.175, 22.013], [5.371, 1.299, 19.763], [6.914, 5.039, 22.299], [10.416, 6.406, 23.771], [10.412, 1.157, 23.782], [2.748, 8.348, 16.898], [1.663, 9.17, 22.014], [10.43, 5.166, 20.236], [7.024, 7.61, 19.795], [1.663, 7.698, 23.403], [0.205, 8.759, 16.444], [3.426, 4.208, 17.899], [8.665, 3.925, 22.017], [0.08, 7.602, 19.419], [1.576, 10.444, 18.066], [8.866, 4.723, 18.354], [3.547, 9.227, 18.485], [5.172, 1.199, 21.822], [8.664, 6.452, 21.816], [3.411, 8.846, 23.833], [6.568, 10.282, 20.143], [3.513, 0.685, 16.18], [3.007, 3.989, 16.0], [8.494, 3.392, 19.852], [1.664, 2.451, 23.407], [8.701, 6.464, 19.508], [5.163, 7.699, 23.406], [8.607, 1.528, 15.377], [10.161, 2.413, 19.429], [10.416, 5.037, 22.3], [3.414, 6.403, 23.775], [1.668, 6.447, 21.817], [10.412, 8.847, 23.83], [3.414, 10.284, 22.305], [10.252, 9.359, 18.451], [6.913, 6.407, 23.774], [6.914, 8.848, 23.831], [8.665, 1.205, 21.822], [1.408, 1.324, 19.692], [1.666, 3.918, 22.013], [8.653, 10.39, 18.393], [3.415, 3.598, 23.83], [3.415, 5.036, 22.3], [8.663, 7.702, 23.401], [5.165, 2.453, 23.404], [3.416, 1.156, 23.774], [7.055, 9.212, 18.411], [1.66, 1.198, 21.824], [5.214, 8.123, 18.193], [0.69, 5.929, 15.165], [6.914, 10.29, 22.306], [1.444, 4.271, 14.754], [0.162, 3.097, 16.356], [7.116, 5.114, 20.219], [8.664, 2.452, 23.408], [5.26, 0.083, 17.99], [3.22, 7.756, 19.742], [6.918, 1.158, 23.782], [1.68, 5.556, 17.928], [6.798, 0.168, 13.838], [1.67, 6.354, 19.788], [7.34, 9.686, 16.214], [4.245, 2.097, 13.569], [8.327, 7.185, 14.491], [8.822, 8.331, 15.885], [6.994, 0.902, 12.08], [3.43, 5.202, 20.113], [0.319, 3.884, 18.145], [3.411, 0.278, 20.018], [8.562, 7.792, 17.842], [0.739, 1.253, 11.852], [7.912, 4.458, 15.56], [1.298, 7.017, 16.561], [5.024, 5.415, 18.006], [5.236, 7.51, 15.325]]}, "structure_after_r2SCAN": {"cell_angstrom": [10.5, 10.5, 29.0], "elements": "O O O O O O Si Si O Si Si O Si Si O O O Si O O O O O Si O Si O O O O O O Si O O Si Si Si O Si O O O O Si O O O Si O O Si Si Si O Si O O O Si O Si O O O Si O O O Si O O O Hf O Hf O O Hf O O O O O Hf Hf O O O O O O Hf O Hf O O O O Hf O O O O O O Hf Hf Hf Hf O O Hf O O O Hf Hf O O O Hf O O O Hf Hf Hf O Hf O O O Hf Hf O O Hf O O O O O Hf O Rb O Mg Mg O Mg O O Rb Rb Mg O Rb", "tags": "01001011010111000000111110000110010111011001010100001110001000111111111121122112221212221211211211112221111212112222212221212222212112111211211111111111111111", "positions_angstrom": [[6.141, 8.973, 7.462], [8.285, 3.584, 10.867], [9.391, 1.949, 9.222], [10.166, 5.298, 6.416], [0.876, 7.74, 10.029], [6.963, 2.756, 8.575], [8.368, 3.201, 9.32], [3.091, 8.742, 12.7], [1.742, 6.793, 5.644], [5.806, 8.273, 11.545], [8.683, 5.002, 7.022], [8.746, 0.451, 11.281], [7.182, 4.115, 11.928], [5.322, 1.354, 16.886], [5.403, 3.307, 6.617], [3.148, 7.397, 7.821], [1.824, 9.548, 8.146], [3.17, 6.574, 6.416], [3.683, 3.306, 8.595], [4.172, 9.455, 9.212], [7.154, 7.905, 12.363], [6.757, 2.854, 12.791], [9.711, 7.144, 12.061], [3.521, 2.391, 9.91], [5.74, 7.278, 10.266], [0.199, 6.823, 6.167], [8.494, 9.266, 6.738], [4.538, 7.1, 5.688], [6.724, 8.22, 5.167], [4.843, 1.606, 10.59], [2.77, 0.988, 9.745], [7.877, 6.436, 6.801], [0.592, 8.653, 8.732], [1.164, 5.495, 11.371], [10.077, 9.801, 9.216], [9.007, 0.402, 9.726], [0.716, 7.056, 11.472], [7.711, 0.63, 15.275], [7.638, 0.006, 8.977], [8.346, 6.92, 12.936], [5.062, 2.538, 17.969], [3.407, 5.007, 6.668], [8.854, 4.558, 8.596], [2.932, 4.736, 13.138], [5.357, 8.448, 6.106], [7.821, 5.363, 12.794], [4.016, 9.436, 6.448], [5.653, 9.866, 11.215], [8.147, 7.855, 5.956], [7.968, 3.675, 6.337], [6.979, 1.038, 6.629], [7.304, 10.127, 7.45], [4.119, 0.04, 10.445], [5.184, 5.773, 10.078], [1.102, 0.933, 15.097], [4.506, 4.257, 7.584], [0.11, 7.644, 7.569], [5.345, 5.358, 8.497], [6.594, 1.677, 15.97], [3.329, 9.028, 7.896], [9.567, 7.525, 5.188], [6.842, 2.643, 6.965], [5.961, 4.73, 11.032], [0.413, 3.145, 13.908], [4.503, 7.926, 12.522], [10.585, 2.193, 15.189], [2.739, 3.3, 11.023], [2.984, 9.256, 14.229], [3.646, 5.719, 10.615], [2.646, 4.848, 11.552], [1.783, 7.835, 12.432], [3.16, 10.047, 11.739], [10.954, 3.741, 23.829], [2.311, 10.113, 15.872], [0.687, 10.431, 20.219], [10.952, 10.431, 22.303], [5.703, 9.313, 22.016], [7.413, 2.566, 19.455], [5.719, 6.661, 19.567], [5.702, 6.591, 21.817], [5.703, 4.061, 22.007], [7.451, 3.742, 23.826], [2.602, 3.117, 18.808], [9.202, 9.316, 22.01], [5.898, 1.419, 19.755], [7.452, 5.18, 22.297], [10.955, 6.547, 23.768], [10.95, 1.298, 23.78], [3.229, 8.484, 16.921], [2.202, 9.311, 22.012], [10.968, 5.292, 20.236], [7.545, 7.712, 19.782], [2.202, 7.839, 23.4], [0.671, 8.898, 16.433], [3.915, 4.323, 17.852], [9.204, 4.066, 22.014], [0.608, 7.722, 19.405], [2.065, 10.597, 18.056], [9.386, 4.838, 18.362], [4.065, 9.341, 18.485], [5.71, 1.34, 21.819], [9.203, 6.594, 21.814], [3.95, 8.987, 23.83], [7.08, 10.405, 20.139], [4.046, 0.73, 16.153], [3.41, 4.105, 15.976], [9.017, 3.507, 19.865], [2.203, 2.592, 23.405], [9.232, 6.579, 19.484], [5.702, 7.84, 23.403], [9.067, 1.592, 15.291], [10.687, 2.537, 19.444], [10.955, 5.178, 22.297], [3.953, 6.545, 23.772], [2.207, 6.588, 21.814], [10.951, 8.989, 23.827], [3.952, 10.426, 22.302], [10.761, 9.486, 18.456], [7.452, 6.548, 23.771], [7.453, 8.99, 23.829], [9.204, 1.346, 21.819], [1.935, 1.45, 19.688], [2.204, 4.059, 22.01], [9.16, 10.5, 18.439], [3.954, 3.739, 23.827], [3.954, 5.177, 22.297], [9.202, 7.844, 23.399], [5.704, 2.594, 23.401], [3.955, 1.297, 23.772], [7.57, 9.318, 18.408], [2.199, 1.339, 21.822], [5.72, 8.23, 18.196], [1.059, 6.092, 15.23], [7.453, 10.432, 22.304], [1.793, 4.433, 14.788], [0.559, 3.234, 16.356], [7.654, 5.226, 20.226], [9.203, 2.593, 23.406], [5.783, 0.193, 17.988], [3.729, 7.884, 19.744], [7.457, 1.299, 23.779], [2.206, 5.686, 17.926], [7.136, 0.174, 13.886], [2.198, 6.478, 19.783], [7.868, 9.787, 16.232], [4.31, 2.144, 13.546], [8.532, 7.228, 14.495], [9.297, 8.333, 15.85], [7.077, 0.914, 12.112], [3.956, 5.331, 20.12], [0.82, 4.006, 18.143], [3.934, 0.405, 20.019], [9.082, 7.896, 17.833], [0.763, 1.326, 11.806], [8.032, 4.467, 15.675], [1.802, 7.16, 16.573], [5.541, 5.495, 18.008], [5.723, 8.108, 15.1]]}, "run_times": ["melt and quench of 2 cells with the learned potential PET-MAD, 64 runs (158 atoms): 4,064 to 5,571 s each on 4 vCPUs (AMD EPYC).", "r²SCAN relaxation, 126 runs (158 atoms): 115 to 1,168 s each on 16 vCPUs (AMD EPYC, Intel Xeon).", "HSE06 single point, 4 runs (158 atoms): 514 to 966 s each on 16 vCPUs (AMD EPYC, Intel Xeon)."]}